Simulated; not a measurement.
{"formula": "OsSbSe", "space_group": "P2_1/c", "property": "quasiparticle band gap", "method": {"name": "G₀W₀ from r²SCAN, without phonons or spin–orbit coupling, but for the values that name the coupling", "program": "dft", "known_error": "In our tests on nine compounds of Fe, Co, Ni, Ru or Pt without moments, whose gaps are under 3 eV, G₀W₀ from r²SCAN missed the measured gap by 0.25 eV on average, and was usually too wide."}, "notes": ["For the gap with spin–orbit coupling, each band edge is moved as the coupling moves it in r²SCAN.", "The DFT code gives the quasiparticle levels, and our own scripts extrapolate them in plane waves and k-points and interpolate them onto a denser mesh of k-points.", "Coordinates of k are in the reciprocal axes of the conventional cell."], "structure": {"cell": {"a": 6.414, "b": 6.338, "c": 6.454, "beta": 112.8}, "sites": [["Os", "4e", 0.2131, 0.0053, 0.2001], ["Sb", "4e", 0.3553, 0.635, 0.121], ["Se", "4e", 0.1502, 0.1331, 0.8175]], "relaxed_in": "r²SCAN", "starting_structure": "a calculated one from the Materials Project"}, "values": {"band_gap_eV": 1.45, "gap_type": "indirect", "valence_top_at": "near k = (0.13, 0.36, 0.18)", "conduction_bottom_at": "Γ", "least_direct_gap_eV": 1.57, "least_direct_gap_at": "near k = (0.14, 0.32, 0.13)", "numerical_error_eV": 0.06, "quasiparticle_weight_at_valence_top": 0.75, "quasiparticle_weight_at_conduction_bottom": 0.76, "gap_between_the_same_states_in_r²SCAN_eV": 1.24, "gap_between_the_same_states_with_bare_exchange_eV": 6.6, "band_gap_with_spin_orbit_eV": 1.34, "valence_top_with_spin_orbit_at": "zone-boundary point k = (0, 0.5, 0.5)", "least_direct_gap_with_spin_orbit_eV": 1.51}, "ground_state": {"method": "r²SCAN", "program": "dft", "energy_above_hull_meV_per_atom": 0, "band_gap_eV": 1.24, "band_gap_with_spin_orbit_eV": 1.12, "magnetic_order": "none"}, "notes_on_the_results": {"notes": ["On 32 k-points, with the screening and the empty bands cut off at 100 eV, G₀W₀'s gap is an unconverged 1.50 eV. Extrapolating the mesh, from 16 and 32 points, changes that by −0.01 eV. Extrapolating the basis, by runs with harder PAW files and cutoffs of up to 260 eV on a coarser mesh, and by a remainder that is fitted to higher cutoffs in small cells, changes it by −0.04 eV. An edge lies between the mesh's points, where the correction is interpolated. The numerical error is about ±0.06 eV, mostly from the basis."]}, "run_times": {"this_property": ["G₀W₀@r²SCAN quasiparticle energies with their ground state, 4 runs (12 atoms): from 35 s (4 k-points, 643 bands, 100 eV screening cutoff) to 2.2 min (4 k-points, 1,270 bands, 165 eV screening cutoff) on 4 vCPUs (Intel Xeon), summing to 5.6 min.", "G₀W₀@r²SCAN quasiparticle energies with their ground state, 2 runs (12 atoms): 27 s (32 k-points, 643 bands, 100 eV screening cutoff) and 1.7 min (4 k-points, 2,409 bands, 260 eV screening cutoff) on 16 vCPUs (Intel Xeon).", "r²SCAN single point with band energies, 2 runs (12 atoms, 40 k-points): 21 s (bands at 1 k-point) and 25 s (bands at 8 k-points) on 4 vCPUs (Intel Xeon).", "r²SCAN+SOC single point with band energies (12 atoms, 40 k-points, with a search for the band edges over many further k-points): 18 s on 16 vCPUs (Intel Xeon).", "Together these used 65 vCPU-minutes."]}}